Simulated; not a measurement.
{"formula": "ScTi2Se4", "space_group": "C2/m", "property": "Bader charges", "method": {"name": "r²SCAN, with Bader's analysis of the density", "program": "our DFT code", "known_error": "In our tests on over 100 crystals, our DFT code's and VASP's mean charges of an element differed by 0.01 e in the median, and by about 0.3 e at most, in perchlorates, where our DFT code's match a calculation with all the electrons."}, "notes": ["Sites are numbered by element in the order of the structure's list, and are given only where an element's atoms differ by 0.05 e or more.", "A Bader charge is not an oxidation state: in a salt it's usually smaller, and in an alloy it also counts how the atoms share the space.", "Our own script averages the atoms' charges, and gives any maximum of the density on a bond between two like atoms of a non-metal or metalloid to those atoms.", "Electrons between the atoms, as in an electride, count as an atom's unless the density has a maximum there.", "The remaining notes are on the crystal's structure and ground state.", "Without a U, r²SCAN can turn an insulating sulfide or selenide with moments into a metal, as r²SCAN did GaV₄S₈ in our tests, though most such metals had no gap in HSE06 either.", "r²SCAN can give a metal moments that are too large, or that the real one lacks, and can choose the wrong order."], "structure": {"cell": {"a": 13.939, "b": 3.698, "c": 6.466, "beta": 115.81}, "sites": [["Sc", "2a", 0, 0, 0], ["Ti", "4i", 0.2561, 0, 0.2948], ["Se", "4i", 0.1184, 0, 0.4578], ["Se", "4i", 0.3617, 0, 0.0204]], "relaxed_in": "r²SCAN", "starting_structure": "a calculated one from the Alexandria database"}, "values": {"mean_charges_e": {"Sc": 1.73, "Ti": 1.52, "Se": -1.19}, "charges_of_unlike_sites_e": {"Se1": -1.16, "Se2": -1.23}, "mean_basin_volumes_Å3": {"Sc": 10.8, "Ti": 10.9, "Se": 29.3}}, "ground_state": {"method": "r²SCAN", "program": "our DFT code", "energy_above_hull_meV_per_atom": 18, "magnetic_order": "antiferromagnetic"}, "run_times": {"this_property": ["Our DFT code, r²SCAN single point with Bader charges (14 atoms, 384 k-points, spin-polarised): 2.1 min on 16 vCPUs (AMD EPYC)."]}}